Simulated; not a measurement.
{"step": "CH3CH(CH3)OH* → CH3C(CH3)OH* + H*", "covered_by": "CO*, 10 in the cell, or 9.8 a nm²", "face": "Ru(0001)", "about": "Part of a network of reactions for the thermal atomic layer deposition of Ru on itself. The slab was cut from the crystal at rev-vdW-DF2's lattice (a = 2.711, c = 4.276 Å), and is 6.4 Å thick, with its lowest 50% of atoms held. In rev-vdW-DF2's tests of this slab with Cl, CO and an adatom, a finer k-mesh than the energies' moved an energy of adsorption by up to 0.01 eV (0.5%), a wider cell (where the site was the same) by 0.01 eV (0.6%), and more held layers by 0.07 eV (3.3%), where the percentages are of those energies' mean size.", "method": "Plane-wave PAW DFT in our DFT code. rev-vdW-DF2 made the structures and vibrations, from starts that learned potentials proposed, and r²SCAN+rVV10, optB88-vdW and RPBE are single points on those structures. optB88-vdW is close kin to rev-vdW-DF2, so their agreement shows little. RPBE has no dispersion, so it binds large fragments too weakly, to the slab and to each other. A star marks what is adsorbed. Energies are electronic, with no zero-point energy unless they say so. PET-MAD ran with D3 dispersion. The slab is Ru64, with its lowest 32 atoms held, in a cell of 1.02 nm² by 25 Å, with a dipole correction. Its k-mesh is 2×2 shifted for structures and 3×3 shifted for energies, which are extrapolated from a Gaussian smearing of 0.2 eV. Each energy had a search for lower electronic states. rev-vdW-DF2's also tested for a magnet, and the other methods have spin only where it found one. In a bond or a structure the slab's atoms are marked (s) and the layer's (l), and z is from the slab's highest atom under the layer alone. Atoms count as bonded within 1.22 times the sum of their covalent radii plus 0.1 Å, and hollows of different stacking aren't told apart. Wavenumbers are with the slab held still, so by the reduced mass the stretch of a bond to one of its atoms is too low, by up to about half where that atom is much the lighter. The layer is held still too, so the stretch of a heavy atom's bond to one of its light atoms can be several times too low. The layer's copies are spectators, and whatever the equation names is added to them. Every structure has that same count, which stay whole on the slab but are arranged anew, and its energy is taken against the layer alone, as its own search arranged it, which needn't be the lowest way. What is added can squeeze the spectators into the rest of a small cell, which can cost more than on a wide face at this coverage. Only a metal atom that is added, bare or in a complex, may bond to spectators, and not if one of its ligands is their like. Any other bond to one counts as another species, and so as another step. Whether such a layer would form, or last at a process's temperature, isn't tested here. Each reactant and product is at its lowest found, in a cell of its own with the whole layer.", "the_layer_alone_in_rev-vdW-DF2": {"copies_by_their_bonds": {"C to 3 Ru": 7, "C to 1 Ru": 3}}, "search": "The learned potential PET-MAD began 18 scans and 40 guesses with the bonds half made, tried tops in 80 further arrangements of the spectators, and refined the lowest. DFT tried 3 of its lowest paths, and a lower one may exist. Moves between sites, of the spectators too, are taken to be faster than the step.", "known_errors": ["Against 15 barriers of small molecules on Ru, Rh, Ir and NiAl, derived from measurements (three are those of functionals that match molecular beams, one of them RPBE), the mean absolute error was 0.41 eV (46% of the mean size) in rev-vdW-DF2, 0.50 (55%) in r²SCAN+rVV10, 0.35 (39%) in optB88-vdW and 0.16 (18%) in RPBE. On average rev-vdW-DF2 put the 7 from the gas 0.56 eV (77%) too low, the 5 splittings on the surface 0.29 eV (31%) too low and the 3 recombinations 0.28 eV (22%) too high. In rev-vdW-DF2, 29 differences between them of over 0.2 eV (0.87 on average) were 58% off, and 86% had the right sign. So rev-vdW-DF2 missed our pass mark (0.2 eV and 25%, with differences under 50% off and 85% right in sign). RPBE met it. Trends between faces are barely tested. No measured case had a halogen, a precursor or a large ligand, or was on Mo or a silicide.", "That check is of clean faces. Among spectators only two values were checked, water's binding among O on Ru and CO's barrier to burning among O on Rh (with 0.44 of a layer, against the measured 0.5), and the mean absolute error was 0.18 eV (20% of the mean size) in rev-vdW-DF2, 0.33 (37%) in r²SCAN+rVV10, 0.18 (21%) in optB88-vdW and 0.27 (30%) in RPBE. These are too few for a pass.", "A lower arrangement may exist. A fragment that is no step's reactant has seldom had such a start.", "Of 161 random states and tops on covered faces, a search twice as long from another seed found one lower by over 0.1 eV for 29 (18%), by 1.12 eV at most, and only a higher one for 25. It found one for 1 of the 2 that had none.", "In 14 random cases with no spin in the narrower cells, VASP's r²SCAN+rVV10 gave the saddles' heights over their two ends within 0.008 eV of this program's on average (1.0% of their mean size), and 0.04 eV at worst."], "outcome": "The top is a saddle that was converged on DFT's forces, with a negative curvature along its mode. DFT relaxations from its two sides gave the structures before and after it. Those could stop at 0.05 eV/Å, so either may be a shelf and no true minimum.", "top_above_the_reactants_eV": {"covered": {"rev-vdW-DF2": 1.12, "r²SCAN+rVV10": 1.12, "optB88-vdW": 1.19, "RPBE": 1.35, "range": "0.23 eV, 19% of their mean size (0.07 eV without RPBE)"}, "clean": {"rev-vdW-DF2": 0.81, "r²SCAN+rVV10": 0.78, "optB88-vdW": 0.92, "RPBE": 1.16}}, "top_above_the_free_molecule_eV": {"covered": {"rev-vdW-DF2": 0.07, "r²SCAN+rVV10": -0.12, "optB88-vdW": 0.02, "RPBE": 1.85, "range": "1.97 eV, 383% of their mean size (0.19 eV without RPBE)", "signs": "differ"}, "clean": {"rev-vdW-DF2": -0.1, "r²SCAN+rVV10": -0.32, "optB88-vdW": -0.05, "RPBE": 1.14}}, "rates": {"about": "By transition-state theory, at kT/h over the highest in free energy of the top and the two sides, with no tunnelling, diffusion or count of equivalent paths. Where two fragments meet, a constant is per site, and is to be multiplied by both coverages. The adsorbate's atoms vibrate harmonically on a rigid slab, with imaginary modes and those under 50 cm⁻¹ raised to that, which understates the entropy of what is loosely bound. They leave out the layer's own vibrations and the entropy of its arrangements. The products apart have no energy here, so no rise to them is counted.", "°C": [200, 300, 400], "forward": {"rev-vdW-DF2_zero_point_change_to_the_top_eV": -0.19, "rev-vdW-DF2_prefactor_over_the_top_at_300_°C_per_s": "3.1e+12", "log10_rate_constant_per_s": {"rev-vdW-DF2": [2.6, 4.3, 5.6], "r²SCAN+rVV10": [2.5, 4.3, 5.5], "optB88-vdW": [1.7, 3.6, 5.0], "RPBE": [0.1, 2.3, 3.8], "range": [2.5, 2.0, 1.8], "range_without_RPBE": [0.9, 0.7, 0.6]}}, "from_the_gas": {"about": "Of an ideal gas that is trapped at every collision, and then either leaves or takes this step, on 15 sites a nm². It assumes a free way to where the path begins, which may be a ready hole in the layer, so the real chance may be orders of magnitude lower.", "collisions_per_site_and_s_at_10_Pa": [10000.0, 9500.0, 8700.0], "log10_chance_per_collision_if_the_way_in_is_free": {"rev-vdW-DF2": [-4.9, -4.9, -4.8], "r²SCAN+rVV10": [-2.8, -3.1, -3.3], "optB88-vdW": [-4.3, -4.4, -4.4], "RPBE": [-23.8, -20.4, -18.0], "range": [21.0, 17.3, 14.7], "range_without_RPBE": [2.1, 1.8, 1.5]}}}, "in_rev-vdW-DF2": {"apart": {"CH3CH(CH3)OH*": "O to 1 Ru", "H*": "H to 3 Ru"}, "along_the_path": {"before": {"eV_against_the_top_on_the_structures_mesh": -0.72, "parting_C5–H6_Å": 1.13, "bonded": "O to 1 Ru"}, "top": {"eV_against_the_top_on_the_structures_mesh": 0.0, "parting_C5–H6_Å": 1.8, "bonded": "H to 1 Ru"}, "after": {"eV_against_the_top_on_the_structures_mesh": -0.45, "parting_C5–H6_Å": 3.06, "bonded": "H to 3 Ru"}}, "at_the_top": {"bonds_to_the_slab_Å": {"H6–Ru(s)": [1.72]}, "own_bonds_Å": {"C1–C5": 1.48, "C5–C7": 1.48, "C5–O11": 1.32}, "bader_charge_e": 0.45, "bader_charges_e": {"C1": 0.01, "C5": 0.66, "C7": 0.03, "O11": -1.12}, "work_function_eV": {"the_layer_alone": 6.91, "with_it": 5.7}, "wavenumbers_cm-1": "264i 96 122 160 163 178 208 235 270 399 488 598 691 780 860 933 953 972 1017 1193 1305 1325 1353 1379 1393 1404 1430 1473 1478 2858 2908 2928 2955 3018 3086 3094", "to_the_nearest_spectators_Å": ["H12–O(l) 1.66", "H2–O(l) 2.26", "H9–O(l) 2.40"], "structure_Å": "C1 0.00 0.00 3.99; H2 0.80 -0.73 3.84; H3 0.37 1.02 3.82; H4 -0.32 -0.05 5.05; C5 -1.21 -0.28 3.18; H6 -0.59 0.31 1.59; C7 -2.37 0.63 3.26; H8 -2.97 0.60 2.33; H9 -2.07 1.65 3.48; H10 -3.04 0.26 4.06; O11 -1.49 -1.52 2.82; H12 -0.67 -2.11 2.88; Ru(s) -0.49 0.66 -0.08; O(l) 0.75 -2.91 2.54; O(l) 2.75 -0.58 2.71; O(l) -3.33 3.53 2.65"}}, "notes": ["In RPBE the reactant lies above the free molecule at this structure, so barriers and rates from that state mean little there."], "doubts": ["The barrier to getting through the layer from the gas has no estimate here, and may be what limits this step.", "Some of these results are doubtful; see the notes after them."], "notes_on_the_results": {"doubts": ["Past the top one product has yet to bond to the surface. DFT didn't follow the rest of the way, so the barrier may be too low."]}, "run_times": ["a search for a fragment's layers with the learned potential PET-MAD (104 atoms): 2,716 s on 16 vCPUs (AMD EPYC).", "anneals by molecular dynamics, and relaxations with a learned potential, and not DFT (84 atoms): 67 s on one shared H100.", "relaxations with a learned potential, and not DFT (84 atoms): 2 s on one shared H100.", "rev-vdW-DF2 relaxation of a slab in our DFT code, 4 runs (84 atoms): 60 to 220 s each on 16 vCPUs (AMD EPYC, Intel Xeon).", "rev-vdW-DF2 single point on a slab in our DFT code, with a search for lower electronic states, 4 runs (84 to 96 atoms): 28 to 473 s each on 16 vCPUs (AMD EPYC, Intel Xeon).", "a search for a fragment's poses with the learned potential PET-MAD (76 atoms): 499 s on 16 vCPUs (AMD EPYC).", "a search for a step's saddles with the learned potential PET-MAD, 2 runs (76 to 96 atoms): 849 to 1,403 s each on 16 vCPUs (AMD EPYC).", "a search for a fragment's poses among spectators with the learned potential PET-MAD (96 atoms): 730 s on 16 vCPUs (Intel Xeon).", "rev-vdW-DF2 search for a saddle and its ends in our DFT code, with the learned potential PET-MAD choosing the steps (96 atoms): 800 s on 16 vCPUs (AMD EPYC).", "r²SCAN+rVV10 single point on a slab in our DFT code, with a search for lower electronic states, 2 runs (84 to 96 atoms): 134 to 264 s each on 16 vCPUs (AMD EPYC, Intel Xeon).", "optB88-vdW single point on a slab in our DFT code, with a search for lower electronic states, 2 runs (84 to 96 atoms): 66 to 328 s each on 16 vCPUs (AMD EPYC, Intel Xeon).", "RPBE single point on a slab in our DFT code, with a search for lower electronic states, 2 runs (84 to 96 atoms): 44 to 48 s each on 16 vCPUs (AMD EPYC).", "rev-vdW-DF2 force constants of an adsorbate by finite differences in our DFT code, 2 runs (96 atoms): 520 to 629 s each on 16 vCPUs (AMD EPYC)."]}